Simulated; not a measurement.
{"formula": "CuC6O4N8H4", "space_group": "P-1", "property": "altermagnetism and spin splitting", "method": {"name": "r²SCAN+rVV10", "program": "dft", "known_error": "Its classing of a given order agreed with a second analysis for all 137 antiferromagnets in our tests, so it is as sure as the calculated order and structure."}, "notes": ["These values belong to the calculated collinear order, which may well not be the real one, and another order would have others.", "The remaining notes are on the crystal's structure and ground state.", "Without a U, the gap in r²SCAN+rVV10 of a compound with moments on an open d shell can be several times too narrow.", "r²SCAN+rVV10 can choose the wrong magnetic order, or give one to a crystal that really has none."], "structure": {"cell": {"a": 6.283, "b": 6.791, "c": 6.766, "alpha": 111.32, "beta": 102.53, "gamma": 104.42}, "sites": [["Cu", "1a", 0, 0, 0], ["C", "2i", 0.1714, 0.4228, 0.9679], ["C", "2i", 0.1738, 0.6256, 0.9633], ["C", "2i", 0.2136, 0.867, 0.6295], ["O", "2i", 0.3999, 0.3163, 0.5746], ["O", "2i", 0.4053, 0.169, 0.2316], ["N", "2i", 0.0018, 0.7012, 0.995], ["N", "2i", 0.1218, 0.9454, 0.7534], ["N", "2i", 0.2982, 0.7786, 0.4745], ["N", "2i", 0.4926, 0.236, 0.44], ["H", "2i", 0.3082, 0.3584, 0.939], ["H", "2i", 0.316, 0.7276, 0.9355]], "relaxed_in": "r²SCAN+rVV10", "starting_structure": "a measured one from the Crystallography Open Database"}, "values": {"is_altermagnet": false, "largest_spin_moment_within_a_sphere_μB": 0.68}, "ground_state": {"method": "r²SCAN+rVV10", "program": "dft", "energy_above_hull_meV_per_atom": 574, "magnetic_order": "antiferromagnetic"}, "notes_on_the_results": {"notes": ["In the calculated order, spins are parallel out to 6.77 Å, and opposed in all of the Cu–Cu pairs at 6.79 Å and in all at 7.64 Å. The real crystal's pattern can be another.", "It isn't an altermagnet, since a translation takes one spin's atoms to the other's, which makes the two spins' bands the same at every k-point. None of the orders that were searched is one."]}}